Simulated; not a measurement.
{"formula": "Cu6SnWSe8", "space_group": "F-43m", "property": "quasiparticle band gap", "method": {"name": "G₀W₀ from r²SCAN with the DFT code's correction for the incomplete basis, without phonons or spin–orbit coupling, but for the values that name the coupling", "program": "The DFT code, with the basis correction from", "known_error": "In our tests on 40 compounds of Cu, G₀W₀ from r²SCAN with the basis correction and the self-energy's diagonal alone missed 26 measured band gaps by 0.3 eV on average (by 14% in the median) and by 0.8 at worst, and was too wide in 6 and too narrow in 20. It lay from 0.19 eV below to 0.78 eV above the 14 measured optical gaps, which excitons can lower, and differed from them by 7% in the median. Spin–orbit coupling was included in those tests."}, "notes": ["Whether the gap is direct is left open, since the calculated cell is nearly 8 copies of a smaller one, whose bands it folds together.", "For the gap with spin–orbit coupling, each band edge is moved as the coupling moves it in r²SCAN."], "caution": "The crystal's structure or ground state is in some doubt; see the notes after the results.", "structure": {"cell": {"a": 11.293}, "sites": [["Cu", "24f", 0.2468, 0, 0], ["Sn", "4c", 0.25, 0.25, 0.25], ["W", "4a", 0, 0, 0], ["Se", "16e", 0.3816, 0.3816, 0.3816], ["Se", "16e", 0.8775, 0.8775, 0.8775]], "relaxed_in": "r²SCAN", "starting_structure": "a calculated one from the Open Quantum Materials Database"}, "values": {"band_gap_eV": 0.98, "gap_type": null, "least_direct_gap_eV": null, "numerical_error_eV": 0.25, "quasiparticle_weight_at_valence_top": 0.67, "quasiparticle_weight_at_conduction_bottom": 0.72, "gap_between_the_same_states_in_r²SCAN_eV": 0.38, "gap_between_the_same_states_with_bare_exchange_eV": 7.2, "band_gap_with_spin_orbit_eV": 0.96}, "ground_state": {"method": "r²SCAN", "program": "dft", "energy_above_hull_meV_per_atom": 0, "band_gap_eV": 0.38, "band_gap_with_spin_orbit_eV": 0.35, "magnetic_order": "none"}, "notes_on_the_results": {"notes": ["On 64 k-points, with the screening and the empty bands cut off at 100 eV, G₀W₀'s gap is an unconverged 0.66 eV between the final edge states. Extrapolating the mesh, from 27 and 64 points, changes that by +0.06 eV. The DFT code's own correction for the incomplete basis, taken from two further runs on that finer mesh, one without it and one with it and with the program's own choice of bands and screening cutoff, changes it by +0.27 eV. The numerical error is about ±0.25 eV, mostly from the basis. The basis's share of that error isn't measured for this crystal, but is taken as 40% of the correction, and at least 0.25 eV.", "The compact d levels of Cu converge very slowly with the basis in GW, so where they form a band edge, the gap rests on the DFT code's correction for that basis, and may be off by a few tenths of an eV.", "With the coupling, r²SCAN's least direct gap is 0.35 eV. Its bands are taken not to be inverted, since the states on the gap's two sides don't exchange their weights on the elements.", "As is usual, this G₀W₀ takes only the self-energy's diagonal, and linearises the quasiparticle equation. The weights Z are from the runs without the basis correction.", "The DFT code gives the quasiparticle levels and their correction for the basis, and our own scripts extrapolate them in k-points and interpolate them onto a denser mesh of k-points.", "The remaining notes are on the crystal's structure and ground state.", "The ground state's band edges weren't searched for again with spin–orbit coupling, so its gap with that may be too wide."]}, "run_times": {"this_property": ["G₀W₀@r²SCAN quasiparticle energies with their ground state (16 atoms, 16 k-points, 953 bands, 100 eV screening cutoff): 58 s on 4 vCPUs (AMD EPYC).", "G₀W₀@r²SCAN quasiparticle energies with their ground state (16 atoms, 3×3×3 k-mesh, 953 bands, 100 eV screening cutoff): 31 s on 16 vCPUs (AMD EPYC).", "G₀W₀@r²SCAN quasiparticle energies with their ground state (16 atoms, 4×4×4 k-mesh, 953 bands, 100 eV screening cutoff): 45 s on 60 vCPUs (Intel Xeon).", "r²SCAN single point with band energies, 3 runs (16 atoms, 4×4×4 k-mesh): from 16 s (bands at 3 k-points) to 20 s (bands at 8 k-points) on 4 vCPUs (AMD EPYC), summing to 56 s.", "G₀W₀@r²SCAN quasiparticle energies without the basis correction, with their ground state (16 atoms, 4×4×4 k-mesh, 953 bands, 100 eV screening cutoff): 3.2 min on 4 vCPUs (Intel Xeon).", "G₀W₀@r²SCAN quasiparticle energies with the basis correction, with their ground state (16 atoms, 4×4×4 k-mesh, 623 bands, 100 eV screening cutoff): 4.0 min on 4 vCPUs (Intel Xeon).", "r²SCAN+SOC single point with band energies, 2 runs (16 atoms, 4×4×4 k-mesh): 28 s (with a search for the band edges over many further k-points) and 29 s (bands at 8 k-points) on 16 vCPUs (AMD EPYC).", "Together these used 1.7 vCPU-hours."]}}